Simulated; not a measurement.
{"material": "amorphous Zr₆₇Sc₂₁Hf₁₂ oxynitride with 49% N", "family": "amorphous high-κ oxides", "design": {"base": "Zr", "second": "Hf", "second_percent": 12, "third": "Sc", "third_percent": 21, "fourth": null, "fourth_percent": 0, "nitrogen": 49}, "nominal_atomic_percent": {"Hf": 4.76, "N": 29.57, "O": 30.78, "Sc": 8.33, "Zr": 26.57}, "method": "One cell of this glass, which learned potentials quenched from the melt and DFT then relaxed. One cell's values scatter about the glass's. Springs kept the hot anions from pairing. So fast a quench leaves more disorder than a real glass has, and the composition may really crystallise or unmix. VASP then calculated the cells in r²SCAN+rVV10 at one k-point, without spin. A cell counts as relaxed if no force is over 0.15 eV/Å. A learned potential proposes how the ions follow a strain or a field, and directions in which it slides are pinned. That can leave one cell's modulus a fifth too high. The moduli are Voigt's averages, an upper bound. Neighbours are counted within 1.32 times the cation's usual distance to its three nearest anions, and their means are over the cations. The mean bond length averages each kind of bond's median. The formation energy is from the elements' crystals and molecules, whose runs had their own cutoff and k-meshes, with no correction. The electrons' responses are plain r²SCAN's. The spectrum is of independent electrons on a finer mesh, with the empty bands raised by HSE06's shift. Tauc's line is fitted where α is 30,000 to 200,000 per cm, and no gap is given where it ends well below the cells' lowest transitions. The index is at 633 nm, from ε∞ in a finite field, with that spectrum's dispersion.", "check_against_measurements": {"summary": "Against measurements on dense films and bulk glasses of oxides and oxynitrides, this method's mean error, and its root-mean-square error in a change, were: density 1% low and 5% (45 cases); Young's modulus 18% low and 21% (29 cases); index 1% high and 3% (34 cases); dielectric constant κ 3% low and 37% (76 cases); Tauc gap 13% low and 23% (31 cases, and 1 with no value). Over amorphous materials of all sorts, they were 1% high and 2% for 50 bond lengths, and 1% high and 13% for 53 coordination numbers. No formation energy or thermal conductivity was compared.", "properties": {"density": {"bar": "met", "least_change_taken_as_resolved": "12%"}, "Young's modulus": {"bar": "missed, with an error in a change of 21% (23% among films), against a bar of 11% and 64% for predicting no change", "least_change_taken_as_resolved": "26%"}, "refractive index": {"bar": "missed, with an error in a change of 4.1% among films, against a bar of 3.5% and 19% for predicting no change", "least_change_taken_as_resolved": "7%"}, "dielectric constant κ": {"bar": "missed, with an error in a change of 37% (45% among films), against a bar of 15% and 90% for predicting no change", "least_change_taken_as_resolved": "57%"}, "Tauc gap": {"bar": "missed, with an error in a change of 23%, against a bar of 9% and 39% for predicting no change", "least_change_taken_as_resolved": "26%"}, "mean bond length": {"bar": "missed, with an error in a change of 2.7% among films, against a bar of 2% and 22% for predicting no change", "least_change_taken_as_resolved": "4%"}, "mean coordination number": {"bar": "missed, with an error in a change of 13% (15% among films), against a bar of 10% and 69% for predicting no change", "least_change_taken_as_resolved": "17%"}}}, "known_limit": "In the comparison with measurements, five of nine films with much La or Zr had a calculated κ of 1.6 to 1.8 times the measured one, though two of LaLuO₃ had a third too little. So a rise in κ that comes from adding either may not be real.", "atoms_in_the_cell": {"Hf": 5, "N": 30, "O": 31, "Sc": 8, "Zr": 27}, "density_g_per_cm3": 5.864, "youngs_modulus_gpa": 143.358, "mean_coordination": 5.875, "mean_bond_length_angstrom": 2.159, "formation_energy_ev_per_atom": -2.688, "static_dielectric_constant": 30.304, "refractive_index": 2.593, "tauc_gap_ev": 2.976, "bulk_modulus_gpa": 139.016, "shear_modulus_gpa": 53.97, "electronic_dielectric_constant": 6.211, "hse06_gap_between_levels_at_gamma_ev": 2.936, "failures": [], "structure_from_the_learned_potential": {"cubic_cell_side_angstrom": 10.923, "positions_angstrom": {"Hf": [[9.083, 6.408, 10.879], [10.027, 3.198, 4.959], [0.087, 0.811, 9.687], [3.003, 10.046, 9.15], [8.506, 3.845, 7.997]], "N": [[9.846, 7.875, 1.966], [10.331, 10.283, 5.477], [7.304, 5.096, 6.805], [4.546, 7.124, 3.155], [6.094, 8.631, 0.564], [5.788, 1.361, 2.341], [0.326, 1.904, 6.112], [10.206, 4.795, 6.593], [6.791, 3.176, 9.391], [4.166, 3.212, 0.056], [8.909, 10.48, 2.878], [6.373, 9.818, 3.085], [0.69, 10.36, 2.372], [2.557, 4.273, 5.961], [2.979, 1.709, 2.709], [1.553, 7.709, 1.488], [10.076, 10.259, 8.31], [1.59, 6.929, 7.044], [4.6, 9.547, 5.258], [9.419, 2.062, 8.826], [3.837, 3.386, 8.329], [9.434, 0.074, 0.004], [4.4, 6.617, 6.13], [0.133, 7.158, 10.13], [1.359, 10.229, 10.357], [3.97, 0.323, 10.582], [2.038, 6.53, 3.965], [0.947, 1.96, 0.563], [3.717, 10.028, 2.292], [1.448, 4.84, 0.913]], "O": [[4.54, 9.004, 7.901], [3.239, 8.193, 9.892], [2.901, 1.04, 5.401], [4.34, 6.239, 0.203], [3.163, 4.302, 2.837], [1.949, 9.747, 7.417], [9.447, 5.242, 1.53], [5.964, 1.019, 5.208], [8.775, 8.463, 10.671], [0.057, 1.968, 3.469], [8.314, 2.5, 3.83], [8.436, 2.568, 6.33], [1.833, 9.238, 4.727], [8.391, 4.849, 4.315], [7.554, 10.706, 7.251], [1.864, 5.165, 9.131], [6.913, 8.252, 8.588], [7.291, 7.739, 5.698], [9.37, 5.115, 9.343], [10.372, 7.081, 4.553], [4.191, 0.726, 7.817], [7.283, 7.257, 2.811], [8.72, 2.494, 1.241], [5.45, 4.033, 4.065], [6.729, 0.332, 9.899], [1.547, 1.992, 8.758], [5.109, 5.989, 8.706], [0.228, 4.471, 3.757], [7.049, 6.187, 10.67], [6.243, 4.451, 1.47], [9.7, 7.442, 7.365]], "Sc": [[6.207, 6.803, 7.168], [0.095, 8.972, 6.933], [5.813, 6.598, 1.609], [1.468, 3.244, 2.427], [6.964, 3.672, 5.268], [10.388, 9.115, 3.634], [8.082, 4.054, 2.365], [5.355, 10.482, 1.102]], "Zr": [[0.267, 6.251, 2.474], [9.49, 0.735, 6.89], [3.365, 5.295, 7.603], [5.28, 7.834, 9.842], [2.489, 2.351, 6.932], [5.616, 4.645, 10.247], [4.628, 3.092, 2.15], [4.927, 1.806, 9.449], [1.024, 0.507, 4.669], [5.573, 10.569, 6.766], [8.825, 6.325, 5.725], [2.734, 8.328, 3.032], [1.019, 5.662, 5.458], [8.188, 9.773, 9.162], [3.887, 5.487, 4.322], [10.094, 0.895, 1.834], [3.119, 8.389, 6.309], [8.114, 1.806, 10.376], [7.256, 0.69, 3.569], [4.269, 0.384, 3.823], [0.051, 6.132, 8.332], [2.166, 6.52, 10.879], [5.931, 8.224, 4.227], [2.311, 0.316, 1.212], [2.138, 3.383, 10.312], [7.925, 8.894, 1.788], [0.002, 8.906, 0.404]]}}, "structure_relaxed_by_dft": {"cubic_cell_side_angstrom": 10.946, "positions_angstrom": {"Hf": [[9.088, 6.426, 10.894], [10.044, 3.185, 4.903], [0.091, 0.866, 9.717], [2.993, 10.081, 9.187], [8.685, 3.877, 7.921]], "N": [[9.822, 7.878, 1.927], [10.39, 10.322, 5.449], [7.343, 5.063, 6.818], [4.55, 7.128, 3.188], [6.099, 8.632, 0.57], [5.755, 1.344, 2.392], [0.359, 1.922, 6.074], [10.228, 4.782, 6.614], [6.725, 3.132, 9.444], [4.139, 3.226, 0.106], [8.895, 10.499, 2.858], [6.365, 9.824, 3.112], [0.652, 10.4, 2.376], [2.597, 4.297, 5.981], [2.906, 1.683, 2.814], [1.511, 7.73, 1.517], [10.113, 10.287, 8.308], [1.657, 6.915, 7.067], [4.668, 9.565, 5.325], [9.428, 2.068, 8.824], [3.802, 3.408, 8.408], [9.44, 0.072, 10.934], [4.456, 6.627, 6.145], [0.127, 7.189, 10.156], [1.342, 10.281, 10.391], [3.968, 0.323, 10.633], [2.053, 6.547, 3.988], [0.926, 1.981, 0.565], [3.694, 10.055, 2.31], [1.441, 4.863, 0.924]], "O": [[4.543, 9.049, 7.968], [3.239, 8.244, 9.954], [2.927, 1.022, 5.452], [4.335, 6.271, 0.208], [3.17, 4.293, 2.858], [1.961, 9.741, 7.444], [9.444, 5.254, 1.533], [5.977, 1.026, 5.259], [8.791, 8.471, 10.653], [0.028, 1.99, 3.437], [8.347, 2.469, 3.779], [8.492, 2.551, 6.291], [1.936, 9.295, 4.725], [8.442, 4.804, 4.328], [7.608, 10.728, 7.239], [1.889, 5.219, 9.175], [6.93, 8.269, 8.588], [7.335, 7.697, 5.697], [9.408, 5.153, 9.344], [10.393, 7.084, 4.505], [4.178, 0.748, 7.855], [7.28, 7.266, 2.82], [8.691, 2.506, 1.196], [5.477, 4.049, 4.079], [6.744, 0.292, 9.874], [1.508, 2.033, 8.762], [5.142, 6.002, 8.737], [0.25, 4.483, 3.768], [7.062, 6.19, 10.717], [6.218, 4.467, 1.495], [9.775, 7.445, 7.33]], "Sc": [[6.262, 6.781, 7.187], [0.112, 9.006, 6.934], [5.799, 6.615, 1.625], [1.458, 3.246, 2.428], [6.991, 3.657, 5.299], [10.376, 9.168, 3.611], [8.08, 4.051, 2.346], [5.325, 10.487, 1.113]], "Zr": [[0.231, 6.255, 2.474], [9.542, 0.717, 6.87], [3.386, 5.336, 7.626], [5.285, 7.864, 9.848], [2.504, 2.349, 6.954], [5.628, 4.656, 10.287], [4.636, 3.101, 2.187], [4.914, 1.835, 9.485], [1.083, 0.551, 4.62], [5.607, 10.599, 6.841], [8.877, 6.33, 5.706], [2.756, 8.321, 3.033], [1.049, 5.656, 5.472], [8.21, 9.8, 9.155], [3.907, 5.472, 4.347], [10.058, 0.921, 1.825], [3.157, 8.431, 6.333], [8.096, 1.811, 10.341], [7.252, 0.679, 3.619], [4.279, 0.358, 3.862], [0.085, 6.166, 8.381], [2.185, 6.563, 10.931], [5.953, 8.218, 4.264], [2.296, 0.326, 1.231], [2.138, 3.42, 10.333], [7.92, 8.901, 1.783], [10.913, 8.954, 0.375]]}}, "run_times": ["melt and quench on the learned potential PET-MAD-S 1.6 (with VASP's single points, to correct its pressure), 6 runs (96 to 101 atoms): 3,348 to 11,970 s each on 4 vCPUs (AMD EPYC, Intel Xeon).", "r²SCAN+rVV10 relaxation in VASP, 6 runs (96 to 101 atoms): 837 to 2,851 s each on 16 vCPUs (AMD EPYC, Intel Xeon).", "r²SCAN response to a field in VASP, 4 runs (98 to 101 atoms): 1,474 to 3,246 s each on 16 vCPUs (AMD EPYC, Intel Xeon).", "r²SCAN+rVV10 force constants in VASP, 4 runs (98 to 101 atoms): 669 to 1,084 s each on 16 vCPUs (AMD EPYC, Intel Xeon).", "r²SCAN+rVV10 elastic constants in VASP, 6 runs (96 to 101 atoms): 844 to 1,454 s each on 16 vCPUs (AMD EPYC).", "HSE06 levels in VASP, 4 runs (98 to 101 atoms): 324 to 378 s each on 16 vCPUs (AMD EPYC, Intel Xeon).", "r²SCAN optical spectrum in VASP, 4 runs (98 to 101 atoms): 1,070 to 1,193 s each on 16 vCPUs (AMD EPYC)."]}